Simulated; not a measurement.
{"formula": "Ag3S2", "space_group": "Fdd2", "property": "Bader charges", "method": {"name": "r²SCAN, with Bader's analysis of the density", "program": "our DFT code", "known_error": "In our tests on over 100 crystals, our DFT code's and VASP's mean charges of an element differed by 0.01 e in the median, and by about 0.3 e at most, in perchlorates, where our DFT code's match a calculation with all the electrons."}, "notes": ["A Bader charge is not an oxidation state: in a salt it's usually smaller, and in an alloy it also counts how the atoms share the space.", "Our own script averages the atoms' charges, and gives any maximum of the density on a bond between two like atoms of a non-metal or metalloid to those atoms.", "Electrons between the atoms, as in an electride, count as an atom's unless the density has a maximum there."], "values": {"mean_charges_e": {"Ag": 0.43, "S": -0.64}, "mean_basin_volumes_Å3": {"Ag": 19.5, "S": 21.3}}, "structure": {"cell": {"a": 12.924, "b": 16.618, "c": 3.769}, "sites": [["Ag", "8a", 0, 0, 0], ["Ag", "16b", 0.0458, 0.1554, 0.3782], ["S", "16b", 0.1213, 0.2744, 0.7597]], "relaxed_in": "r²SCAN", "starting_structure": "a calculated one from the Alexandria database"}, "ground_state": {"method": "r²SCAN", "program": "our DFT code", "energy_above_hull_meV_per_atom": 69, "magnetic_order": "none"}, "run_times": {"this_property": ["Our DFT code, r²SCAN single point with Bader charges (10 atoms, 540 k-points): 19 s on 16 vCPUs (AMD EPYC)."]}}